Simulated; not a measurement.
{"formula": "Ba2Ca2BiSbS", "space_group": "I4mm", "property": "Seebeck coefficient against doping and temperature", "of": {"carriers": "electrons"}, "method": {"name": "Boltzmann equation at a constant relaxation time, on HSE06's bands with spin–orbit coupling, as our own script fitted them to its levels and r²SCAN's", "program": "The DFT code and BoltzTraP2 26.3.1", "known_error": "In our tests on 16 doped crystals with gaps under 1 eV in r²SCAN, it missed 66 measured coefficients by 20 μV/K in the median, and nine in ten by under 70. Our checks add no k-points between the lines that a note describes, so a value can occasionally be off by several times what they show, above all where many bands cross near an edge, as in a supercell."}, "notes": ["Each mass is that of one parabolic band with as many electrons and the same conductivity or Seebeck coefficient. Those are of the electrons alone, and count the undoped crystal's own among them.", "The values without an axis are for grains of all orientations side by side.", "While one sign of carrier conducts, the coefficient depends on how the relaxation time changes with energy, and not on its length. The second set of values has scattering in proportion to the density of states, which in doped crystals missed measurements by more, nearly always falling short, and sometimes had the wrong sign.", "The highest power factor is sought among the dopings of 10¹⁷ to 10²¹ per cm³ that give the coefficient the carriers' own sign, and leave the Fermi level within 0.5 eV of the gap.", "Doping only moves the Fermi level in the static crystal's bands, which is crude at 10²¹ per cm³. Phonon drag and polarons are left out, and whether the crystal can be so doped or so heated isn't calculated.", "The remaining notes are on the crystal's structure and ground state.", "The ground state's two gaps alone don't show whether spin–orbit coupling has inverted the bands.", "Without spin–orbit coupling, the gap in r²SCAN+rVV10 of a compound of Pb, Bi or Po can be far wider than the real one, as it is in PbTe and Bi₂Te₃.", "With spin–orbit coupling a gap in r²SCAN+rVV10 is usually too narrow, unless the bands are inverted, so it needn't be nearer the real one than the gap without."], "caution": "Some of these results are doubtful; see the notes after them.", "values": {"net_doping_per_cm3": [1e+18, 1e+19, 1e+20, 1e+21], "seebeck_coefficient_microvolt_per_K": {"300 K": [-336, -156, -50, null], "600 K": [-425, -244, -97, null], "900 K": [-184, -293, -138, null]}, "seebeck_coefficient_with_scattering_by_density_of_states_microvolt_per_K": {"300 K": [-280, -105, -7, null], "600 K": [-364, -178, -36, null], "900 K": [-248, -226, -68, null]}, "seebeck_coefficient_by_axis_microvolt_per_K": {"a": {"300 K": [-335, -156, -51, null], "600 K": [-426, -246, -100, null], "900 K": [-184, -295, -141, null]}, "c": {"300 K": [-341, -159, -24, null], "600 K": [-418, -228, -43, null], "900 K": [-186, -257, -79, null]}}, "conductivity_over_relaxation_time_1e18_per_ohm_m_s": {"300 K": [0.12, 1.1, 7.8, null], "600 K": [0.1, 0.94, 7.3, null], "900 K": [0.2, 0.82, 6.6, null]}, "conductivity_over_relaxation_time_by_axis_1e18_per_ohm_m_s": {"a": {"300 K": [0.16, 1.5, 11, null], "600 K": [0.14, 1.3, 10, null], "900 K": [0.28, 1.2, 9.5, null]}, "c": {"300 K": [0.023, 0.22, 1.4, null], "600 K": [0.019, 0.18, 1.1, null], "900 K": [0.032, 0.14, 0.89, null]}}, "undoped_seebeck_coefficient_microvolt_per_K": {"300 K": 7, "600 K": -23, "900 K": -30}, "undoped_seebeck_coefficient_with_scattering_by_density_of_states_microvolt_per_K": {"300 K": -400, "600 K": -231, "900 K": -165}, "undoped_seebeck_coefficient_by_axis_microvolt_per_K": {"a": {"300 K": 42, "600 K": -9, "900 K": -29}, "c": {"300 K": -874, "600 K": -307, "900 K": -35}}, "undoped_conductivity_over_relaxation_time_1e18_per_ohm_m_s": {"300 K": 2.9e-05, "600 K": 0.017, "900 K": 0.17}, "undoped_conductivity_over_relaxation_time_by_axis_1e18_per_ohm_m_s": {"a": {"300 K": 4.2e-05, "600 K": 0.024, "900 K": 0.25}, "c": {"300 K": 3.3e-06, "600 K": 0.0023, "900 K": 0.027}}, "undoped_carriers_of_each_sign_per_cm3": {"300 K": 130000000000000.0, "600 K": 9.2e+16, "900 K": 1.2e+18}, "fermi_level_above_the_conduction_band_bottom_eV": {"300 K": [-0.03, 0.04, 0.21, null], "600 K": [-0.13, 0.0, 0.19, null], "900 K": [-0.21, -0.07, 0.16, null]}, "conductivity_mass_in_electron_masses": {"300 K": [0.24, 0.26, 0.36, null], "600 K": [0.29, 0.3, 0.39, null], "900 K": [0.34, 0.35, 0.43, null]}, "seebeck_mass_in_electron_masses": {"300 K": [0.29, 0.3, 0.36, null], "600 K": [0.32, 0.32, 0.37, null], "900 K": [0.35, 0.35, 0.39, null]}, "highest_power_factor_over_relaxation_time_1e10_W_per_m_K2_s": {"300 K": 2.7, "600 K": 7.2, "900 K": 13}, "doping_at_that_power_factor_per_cm3": {"300 K": 1e+19, "600 K": 4e+19, "900 K": 9e+19}, "seebeck_coefficient_at_that_power_factor_microvolt_per_K": {"300 K": -136, "600 K": -139, "900 K": -142}, "gap_of_these_bands_eV": 0.56}, "structure": {"cell": {"a": 5.241, "c": 18.062}, "sites": [["Ba", "2a", 0, 0, 0], ["Ba", "2a", 0, 0, 0.3472], ["Ca", "4b", 0, 0.5, 0.1715], ["Bi", "2a", 0, 0, 0.8003], ["Sb", "2a", 0, 0, 0.5471], ["S", "2a", 0, 0, 0.1733]], "relaxed_in": "r²SCAN+rVV10", "starting_structure": "a calculated one from the Open Quantum Materials Database"}, "ground_state": {"method": "r²SCAN+rVV10", "program": "dft", "energy_above_hull_meV_per_atom": 0, "magnetic_order": "none"}, "notes_on_the_results": {"notes": ["The bands are r²SCAN's, corrected by a fit to HSE06's own levels at 42 k-points. Near the edges the fit misses a point that is left out of it by about 3 meV, on average.", "The bands have a gap of 0.56 eV, against a gap of 0.42 eV in r²SCAN with spin–orbit coupling.", "Within 0.3 eV of their bottom, the conduction bands have minima at the zone-boundary point k = (0, 0, 1) (one valley). Here k is in the reciprocal axes of the conventional cell. Valleys with a barrier of under 15 meV between them count as one. Where two bands cross, the interpolation can make the crossing look like a valley.", "The sums count the calculated bands' states within 1.2 eV of the band edges, with BoltzTraP2's limit on the Fermi function's argument (fd._FD_XMAX) set to 60. For the second set, our script finds the mean squared velocity at each energy in bins of 0.005 meV, on up to eight randomly shifted k-meshes.", "BoltzTraP2 interpolated the bands from 219 k-points that symmetry leaves distinct, and misses further points near the edges by about 1 meV. The crystal's lattice planes lie up to 9.0 Å apart, so each k-point near a band edge was put on a line of 12 across the zone, at right angles to those planes. As a check, the sums were repeated with lines of half as many, and with a Fourier series that is smoother from one line to the next, each time with other random shifts. That changes the given tables of Seebeck coefficients and conductivities by 2% or less, with a coefficient's size taken as at least 86 μV/K and at most 500.", "The undoped crystal's own electrons and holes change the coefficient by 10 μV/K or more up to 10¹⁸ per cm³ at 600 K and up to 10¹⁹ at 900 K, and the second set's often at heavier doping and lower temperature too. Those values hang on the gap, and on giving electrons and holes the same relaxation time.", "The undoped values hang on the gap, and the coefficient above all on the assumption that electrons and holes have the same relaxation time. At 300 K the two sets disagree even in its sign, so the bands alone don't settle it. At 300 and 600 K they hold only for a perfect crystal, since a real one's defects can outnumber so few carriers.", "A null Seebeck coefficient at one doping is where the Fermi level would lie over 0.5 eV beyond the gap, which wasn't calculated."]}, "run_times": {"this_property": ["r²SCAN single point, 2 runs (7 atoms): 7 s (36 k-points) and 15 s (147 k-points) on 4 vCPUs (AMD EPYC).", "r²SCAN single point with band energies, 2 runs (7 atoms, 100 k-points): 15 s (bands at 10 k-points) and 25 s (bands at 61 k-points) on 4 vCPUs (AMD EPYC).", "r²SCAN+SOC single point with band energies, 5 runs (7 atoms, 72 k-points): from 9 s (bands at 12 k-points) to 20 s (bands at 43 k-points) on 16 vCPUs (AMD EPYC), summing to 71 s.", "r²SCAN+SOC single point with band energies (7 atoms, 72 k-points, bands at 6 k-points): 22 s on 4 vCPUs (AMD EPYC).", "Gaussian-process model of a hybrid's correction to the bands, 3 runs: 2 s each on 4 vCPUs (Intel Xeon), summing to 6 s.", "HSE06+SOC single point with band energies, 2 runs (7 atoms, 25 k-points, light settings): 1.9 min (bands at 16 k-points) and 2.3 min (bands at 20 k-points) on 16 vCPUs (AMD EPYC).", "r²SCAN+SOC single point with band energies (7 atoms, 72 k-points, bands at 120 k-points): 1.8 min on 16 vCPUs (Intel Xeon).", "BoltzTraP2, band interpolation and Boltzmann transport, 3 runs (7 atoms, 18 bands): from 19 s (219 irreducible k-points) to 28 s (167 irreducible k-points) on 4 vCPUs (AMD EPYC), summing to 73 s.", "BoltzTraP2, band interpolation and search for valleys (7 atoms, 18 bands, 105 irreducible k-points): 8 s on 4 vCPUs (AMD EPYC).", "Together these used 2.1 vCPU-hours."]}}